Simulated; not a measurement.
{"property": "formation energy and charge levels of a defect in a 2D semiconductor or insulator", "host": "monolayer MoTe₂ (2H)", "formula": "MoTe2", "defect": "an adatom of Fe", "symbol": "Fe_ad", "series": ["Adatoms on monolayer MoTe₂, with what is put in changing", "Monolayers with Fe as an adatom, with the host changing"], "method": "Plane-wave PAW DFT in our DFT code, on a free-standing monolayer that repeats only in its plane, with no symmetry and no vibrations. r²SCAN+rVV10 made 154 rough relaxations in a cell of 36 sites at one k-point, from different sites, remade bonds, random moves and net spins, and from the lowest neutral shapes among 120 relaxations in the learned potential PET-MAD and in another. r²SCAN+rVV10 relaxed the lowest few at each charge in the main cell of 108 sites at Γ, and HSE06, which has no dispersion here, relaxed the lowest few of those, and each charge's shape at the next. r²SCAN+rVV10 also tried HSE06's lowest. rev-vdW-DF2 relaxed only r²SCAN+rVV10's lowest, or failing that HSE06's. Each of these three functionals has its own lattice, which is held. Forces were brought under 0.025 eV/Å. The charges from −2 to +2 were tried. The screened hybrid is a single point on HSE06's structure. It is r²SCAN with a share of exact exchange that follows the sheet's calculated screening, from 5% at short range to 100% at long range. Spin–orbit coupling is only in the values that name it, which are single points with any moment along the normal. Each listed charge's lowest state in the main cell was tested by our DFT code's search for lower electronic states. A charged cell is corrected to a lone defect by our own form of the dielectric-slab correction (after Komsa and others, Phys. Rev. X 4, 031044), with r²SCAN+rVV10's static polarisabilities and the far atoms' potentials.", "lab_check_and_known_error": "This kind missed its lab check for levels, sites and ionisation energies, and passed it for the type of doping. The levels were measured by tunnelling in Mo and W dichalcogenides on substrates, while these sheets are free, and are themselves uncertain by 0.1 to 0.35 eV. With spin–orbit shifts added, HSE06's one-electron levels missed 21 measured depths by 0.30 eV on average (14% of the gap, against a mark of 10%), mostly by being shallower, and ordered 87% of clearly different pairs rightly. Its charge transition levels missed 12 by 0.29 eV (15%), the screened hybrid's by 0.27 (14%), and both ordered only 55% rightly. HSE06 had the measured type of doping in 24 of 26 cases, and the site, shape or spin in 10 of 14, some of them measured on thicker crystals, and two hosts' ionisation energies missed by 3% on average. Before doubtful measurements were set aside those were 25 of 29, 10 of 15 and, for three hosts, 6%. No formation energy was checked against a measurement. In r²SCAN+rVV10, and mostly in Mo and W dichalcogenides, a cell about twice as large moved formation energies and levels by 0.02 eV on average (under 1% of the mean energy or gap), though a shallow carrier's can move by 0.2. In that functional VASP repeated 49 formation energies to 0.02 eV on average (0.7% of their mean size), and 99 levels to under 0.01 eV (0.3% of the gap). In 59 cases from across this kind, a search with three times the starts found an HSE06 state that was over 0.1 eV lower (4% of a typical gap) at 10 of 195 charges, by up to 0.85 eV, though at none in a Mo or W dichalcogenide.", "definitions": "A defect counts as named while its guests stay near their sites and no other atom leaves its own by most of a bond. Other defects of the same atoms, such as swaps, weren't searched in full. Charge transition levels are thermodynamic, between the lowest shapes and spins found at each charge, and include the weakly screened energy of charging a sheet in vacuum. Of the band gaps, only the screened hybrid's and G₀W₀'s have that energy too, so a level just beyond another method's edge (a negative depth) can be inside a free sheet's gap. The screened hybrid's depths can be a few tenths of an eV too large, as its gap is mostly wider than G₀W₀'s and lacks spin–orbit coupling. A substrate or a dielectric would narrow the gap, and make donors and acceptors shallower. A carrier spreads over the cell if its mean weight on the outer half of the atoms is over 60% of that on all. A charge that is only such a carrier isn't counted, and a method that doesn't hold a charge has no value for its levels. A defect that is positive at mid-gap acts as a donor, and one that is negative as an acceptor, while a neutral one may still be a deep trap. There two charges are given where a level lies within 0.1 eV, and a neutral defect's spread carrier counts as given up. The screening length is 2π times the in-plane polarisability. One-electron levels are Kohn–Sham eigenvalues above that method's valence band, aligned by the far atoms with no charge correction. They're among the ten bands on either side of the last filled one, less those that spread over the cell. Without spin or spin–orbit coupling each holds two electrons. HSE06's solid reservoirs have r²SCAN+rVV10's cells, which are scaled to its own minimum unless they hold layers, chains or molecules. In a limit that is rich in one of the host's elements, the monolayer sets the other's, and no further compound is considered. A method in which the monolayer is unstable against its elements has no such limits. Heights count from the bent sheet, and nearest atoms are in Å from the defect's middle, with z along the normal. Moments are Hirshfeld's. A small v is a vacancy.", "notes": ["The functionals differ over magnetic metals, and HSE06 suits them least, so formation energies from metallic Fe are less sure, though the levels don't rest on that. In HSE06, r²SCAN+rVV10 and rev-vdW-DF2 that metal has 2.9, 2.6 and 2.1 μB, and a cohesion of 3.3, 4.9 and 5.0 eV an atom.", "In HSE06 and r²SCAN+rVV10 neutral Fe_ad is metastable, since the same atoms are lower as another defect, which is described at the end. No barrier between them was calculated, and no other neutral value is of that form.", "Fe_ad(0) is counted, in r²SCAN+rVV10 and the runs that start from it, with a net spin of 2 μB and another shape. There: One Fe lies 0.97 Å beyond the sheet's outer plane of atoms, in line with a site of Mo along the normal, with 3 Te at 2.43 Å and 1 Mo at 2.65 Å.", "Fe_ad(0) has another spin within 0.05 eV in HSE06, so its spin is undecided.", "Fe_ad(-1) is counted, in r²SCAN+rVV10 and the runs that start from it, with a net spin of 1 μB and another shape. There: One Fe lies 0.95 Å beyond the sheet's outer plane of atoms, in line with a site of Mo along the normal, with 3 Te at 2.43 Å and 1 Mo at 2.65 Å.", "Fe_ad(-1) has another spin within 0.05 eV in HSE06, so its spin is undecided.", "Fe_ad(-1) has opposed moments in HSE06, which favours them, so it may be a broken-symmetry stand-in for the true spin state. Its largest moment is 3.0 μB there, and 2.5 in r²SCAN+rVV10.", "At the charge +2, HSE06 didn't hold a further hole at the defect.", "In HSE06 the level to the charge -2 lies well inside the conduction band, and isn't listed.", "In HSE06 and the screened hybrid the charge -1 is stable over less than 0.15 eV, which is within the method's error."], "host_values": {"lattice_constants_Å": {"HSE06": [3.512], "r²SCAN+rVV10": [3.54], "rev-vdW-DF2": [3.538]}, "bonds_in_HSE06_Å": {"Mo–Te": [2.7]}, "band_gap_eV": {"HSE06": 1.57, "screened hybrid": 1.9, "r²SCAN+rVV10": 1.17, "rev-vdW-DF2": 1.11, "r²SCAN+rVV10 with spin–orbit coupling": 1.04, "G₀W₀ from r²SCAN, on HSE06's structure": 1.67}, "valence_band_from_the_vacuum_eV": {"HSE06": -5.22, "screened hybrid": -5.4, "r²SCAN+rVV10": -5.08, "rev-vdW-DF2": -5.08, "r²SCAN+rVV10 with spin–orbit coupling": -4.95}, "static_screening_length_in_r²SCAN+rVV10_Å": 67.6, "carriers_trapped_by_the_perfect_sheet": {"about": "In the same cells and methods, the sheet with no defect was searched for a pair of holes or of electrons that traps itself, from joined atoms and broken bonds, and in HSE06 for a single carrier, from a few distortions. A positive depth means that they are lower trapped than in the band, and a negative one that the state is metastable. No barrier to trapping was calculated, and none of this was checked against a measurement.", "states": [{"carriers": "an electron", "structure_in_HSE06": "No bond is made or broken. The largest moment is 0.78 μB, on Mo.", "transition": "(0/-1)", "below_the_conduction_band_eV": {"HSE06": -0.06, "screened hybrid": 0.02}}, {"carriers": "two electrons", "structure_in_HSE06": "No bond is made or broken. The largest moment is 0.80 μB, on Mo.", "transition": "(0/-2)", "below_the_conduction_band_eV": {"HSE06": -0.33, "screened hybrid": -0.24}}]}, "formation_energy_eV_per_formula_unit": {"HSE06": -1.0, "r²SCAN+rVV10": -0.66, "rev-vdW-DF2": -0.53}}, "formation_energy_when_neutral_eV": {"caution": "Some of these results are doubtful; see the notes after them.", "from bcc Fe": {"HSE06": 2.64, "r²SCAN+rVV10": 3.21, "rev-vdW-DF2": 3.17}, "notes_on_the_results": {"caution": ["At the charge 0, r²SCAN+rVV10 has another shape or spin than HSE06, and rev-vdW-DF2 starts from that. At the charge 0 the same atoms were 1.2 eV lower as another defect, in HSE06, which isn't counted."]}}, "energy_released_as_the_free_neutral_atom_joins_the_sheet_eV": {"HSE06": 0.7, "r²SCAN+rVV10": 1.67, "rev-vdW-DF2": 1.86}, "charge_with_the_Fermi_level_at_mid_gap": {"HSE06": "+1", "screened hybrid": "+1 or 0", "r²SCAN+rVV10": "+1 or 0", "rev-vdW-DF2": "0"}, "charges_stable_within_the_gap": {"HSE06": [1, 0, -1], "screened hybrid": [1, 0, -1]}, "charge_transition_levels": [{"transition": "(+1/0)", "caution": "Some of these results are doubtful; see the notes after them.", "from_the_vacuum_eV": {"HSE06": -4.31, "screened hybrid": -4.37, "r²SCAN+rVV10": -4.57, "rev-vdW-DF2": -4.86, "r²SCAN+rVV10 with spin–orbit coupling": -4.55}, "above_the_valence_band_eV": {"HSE06": 0.91, "screened hybrid": 1.02, "r²SCAN+rVV10": 0.51, "rev-vdW-DF2": 0.22, "r²SCAN+rVV10 with spin–orbit coupling": 0.4}, "below_the_conduction_band_eV": {"HSE06": 0.66, "screened hybrid": 0.88, "r²SCAN+rVV10": 0.67, "rev-vdW-DF2": 0.88, "r²SCAN+rVV10 with spin–orbit coupling": 0.64}, "notes_on_the_results": {"caution": ["At the charge 0, r²SCAN+rVV10 has another shape or spin than HSE06, and rev-vdW-DF2 starts from that. At the charge 0 the same atoms were 1.2 eV lower as another defect, in HSE06, which isn't counted."]}}, {"transition": "(0/-1)", "caution": "Some of these results are doubtful; see the notes after them.", "from_the_vacuum_eV": {"HSE06": -3.75, "screened hybrid": -3.61, "r²SCAN+rVV10": -3.69, "rev-vdW-DF2": -3.81, "r²SCAN+rVV10 with spin–orbit coupling": -3.68}, "above_the_valence_band_eV": {"HSE06": 1.47, "screened hybrid": 1.79, "r²SCAN+rVV10": 1.39, "rev-vdW-DF2": 1.27, "r²SCAN+rVV10 with spin–orbit coupling": 1.27}, "below_the_conduction_band_eV": {"HSE06": 0.1, "screened hybrid": 0.11, "r²SCAN+rVV10": -0.21, "rev-vdW-DF2": -0.16, "r²SCAN+rVV10 with spin–orbit coupling": -0.23}, "notes_on_the_results": {"caution": ["In HSE06 and the screened hybrid the perfect sheet's own level for trapped electrons is deeper than this one or within 0.2 eV of it, so in this step the defect holds them little better, if at all. At the charge 0, r²SCAN+rVV10 has another shape or spin than HSE06, and rev-vdW-DF2 starts from that. At the charge -1, r²SCAN+rVV10 has another shape or spin than HSE06, and rev-vdW-DF2 starts from that. At the charge 0 the same atoms were 1.2 eV lower as another defect, in HSE06, which isn't counted."]}}], "agreement_of_the_methods": "HSE06, r²SCAN+rVV10 and rev-vdW-DF2 agree on the sign of the formation energy from the elements, and span 0.57 eV, or 18% of the largest. HSE06, screened hybrid, r²SCAN+rVV10 and rev-vdW-DF2 disagree on its charge at mid-gap, though a level lies close to there. From the vacuum, the 4 functionals' (+1/0) levels span 0.55 eV, or 35% of HSE06's gap. From the vacuum, the 4 functionals' (0/-1) levels span 0.20 eV, or 13% of HSE06's gap.", "states": [{"charge": 1, "method": "HSE06", "net_spin_μB": 3, "structure": "One Fe lies 1.50 Å beyond the sheet's outer plane of atoms, in line with a site of Mo along the normal, with 3 Te at 2.59 Å and 1 Mo at 3.27 Å.", "largest_moments_μB": ["Fe 2.89"], "Bader_charges_e": ["Fe +0.54"], "one_electron_levels_in_the_gap_eV": {"HSE06": ["1.37: up, empty, 50% on Mo, 26% on Te, 24% on Fe", "1.48: down, empty, 74% on Mo, 20% on Te, 6% on Fe"], "r²SCAN+rVV10 with spin–orbit coupling": ["0.02: filled", "0.85: empty", "0.94: empty"]}, "charge_correction_eV": 0.72, "nearest_atoms": ["Fe 0.00 0.00 3.31", "Te 0.00 2.09 1.79", "Te 1.81 -1.05 1.79", "Te -1.81 -1.05 1.79", "Mo 0.00 0.00 0.04"], "next_states_found": [{"higher_by_eV": {"HSE06": 0.37}, "net_spin_μB": 5, "structure": "One Fe lies 1.77 Å beyond the sheet's outer plane of atoms, in line with a site of Mo along the normal, with 3 Te at 2.74 and 2.76 (×2) Å."}]}, {"charge": 0, "method": "HSE06", "net_spin_μB": 4, "structure": "One Fe lies 1.56 Å beyond the sheet's outer plane of atoms, in line with a site of Mo along the normal, with 3 Te at 2.61 Å and 1 Mo at 3.32 Å.", "largest_moments_μB": ["Fe 3.09", "Mo 0.60"], "Bader_charges_e": ["Fe +0.41"], "one_electron_levels_in_the_gap_eV": {"HSE06": ["0.98: up, filled, 58% on Mo, 25% on Te, 16% on Fe", "0.08 (×2): down, filled, 52% on Mo, 28% on Fe, 19% on Te"], "r²SCAN+rVV10 with spin–orbit coupling": ["0.17: filled", "0.34: filled", "0.38: filled"]}, "nearest_atoms": ["Fe 0.00 0.00 3.37", "Te 1.81 -1.04 1.81", "Te 0.00 2.09 1.81", "Te -1.81 -1.04 1.81", "Mo 0.00 0.00 0.05"], "next_states_found": [{"higher_by_eV": {"HSE06": 0.01}, "net_spin_μB": 2, "structure": "One Fe lies 1.44 Å beyond the sheet's outer plane of atoms, in line with a site of Mo along the normal, with 3 Te at 2.58 (×2) and 2.60 Å and 1 Mo at 3.21 Å. Its moments are opposed (a broken-symmetry state), so this isn't a true gap between multiplets."}, {"higher_by_eV": {"HSE06": 0.09}, "net_spin_μB": 2, "structure": "One Fe lies 1.46 Å beyond the sheet's outer plane of atoms, in line with a site of Mo along the normal, with 3 Te at 2.59 Å and 1 Mo at 3.21 Å. Its moments are opposed (a broken-symmetry state), so this isn't a true gap between multiplets."}]}, {"charge": -1, "method": "HSE06", "net_spin_μB": 3, "structure": "One Fe lies 1.47 Å beyond the sheet's outer plane of atoms, in line with a site of Mo along the normal, with 3 Te at 2.59 Å and 1 Mo at 3.25 Å.", "largest_moments_μB": ["Fe 3.00", "Mo -0.82", "Mo -0.82", "Mo 0.68", "Mo 0.60", "Mo 0.19", "Mo 0.18"], "Bader_charges_e": ["Fe +0.41"], "one_electron_levels_in_the_gap_eV": {"HSE06": ["0.20: up, filled, 69% on Mo, 31% on Te", "0.88: up, filled, 66% on Mo, 24% on Te, 10% on Fe", "0.09 (×2): down, filled, 60% on Mo, 22% on Te, 18% on Fe", "0.55: down, filled, 68% on Mo, 30% on Te"], "r²SCAN+rVV10 with spin–orbit coupling": ["0.12: filled", "0.21: filled", "0.36: filled", "0.42: filled", "0.76: filled"]}, "charge_correction_eV": 0.6, "nearest_atoms": ["Fe 0.00 0.00 3.27", "Te 0.01 2.12 1.78", "Te 1.84 -1.05 1.78", "Te -1.81 -1.04 1.72", "Mo 0.06 0.03 0.03"], "next_states_found": [{"higher_by_eV": {"HSE06": 0.03}, "net_spin_μB": 1, "structure": "One Fe lies 1.40 Å beyond the sheet's outer plane of atoms, in line with a site of Mo along the normal, with 3 Te at 2.56 (×2) and 2.60 Å and 1 Mo at 3.18 Å. Its moments are opposed (a broken-symmetry state), so this isn't a true gap between multiplets."}, {"higher_by_eV": {"HSE06": 0.04}, "net_spin_μB": 5, "structure": "One Fe lies 1.51 Å beyond the sheet's outer plane of atoms, in line with a site of Mo along the normal, with 3 Te at 2.61 Å and 1 Mo at 3.29 Å. Its moments are opposed (a broken-symmetry state), so this isn't a true gap between multiplets."}]}], "lowest_neutral_shapes_of_the_search": [{"method": "r²SCAN+rVV10, roughly, in the small cell", "above_the_lowest_eV": 0.0, "net_spin_μB": 2, "structure": "One Fe lies 0.96 Å beyond the sheet's outer plane of atoms, in line with a site of Mo along the normal, with 3 Te at 2.42 Å and 1 Mo at 2.66 Å."}, {"method": "r²SCAN+rVV10, roughly, in the small cell", "above_the_lowest_eV": 0.15, "net_spin_μB": 4, "structure": "One Fe lies 1.52 Å beyond the sheet's outer plane of atoms, in line with a site of Mo along the normal, with 3 Te at 2.59 Å and 1 Mo at 3.29 Å."}, {"method": "r²SCAN+rVV10, roughly, in the small cell", "above_the_lowest_eV": 0.21, "net_spin_μB": 4, "structure": "One Fe lies 1.25 Å beyond the sheet's outer plane of atoms, in line with a site of Mo along the normal, with 3 Te at 2.53 Å and 1 Mo at 2.93 Å."}, {"method": "r²SCAN+rVV10, roughly, in the small cell", "above_the_lowest_eV": 0.48, "net_spin_μB": 4, "structure": "One Fe lies 1.77 Å beyond the sheet's outer plane of atoms, in a hollow, with 3 Te at 2.70 (×2) and 2.71 Å."}], "the_same_neutral_atoms_as_another_defect": {"lower_by_eV": {"HSE06": 1.22, "r²SCAN+rVV10": 1.81}, "method": "HSE06", "net_spin_μB": 2, "structure": "One Fe lies in the sheet's middle plane, in a hollow, with 3 Mo at 2.38 Å and 6 Te at 2.69 Å."}, "run_times": ["r²SCAN+rVV10 single point in our DFT code (36 atoms): 14 s on 4 vCPUs (AMD EPYC).", "r²SCAN+rVV10 rough relaxations of the search, up to eight in turn, in our DFT code, 25 runs (37 atoms): 65 to 6,213 s each on 4 vCPUs (AMD EPYC, AMD EPYC 9755, Intel Xeon).", "relaxations with a learned potential, and not DFT (37 atoms): 5 s on one shared H100.", "relaxations with the learned potential PET-MAD, and not DFT (37 atoms): 120 s on 16 vCPUs (AMD EPYC).", "r²SCAN+rVV10 single point in our DFT code, 6 runs (108 to 109 atoms): 46 to 650 s each on 16 vCPUs (AMD EPYC, Intel Xeon).", "r²SCAN+rVV10 relaxation in our DFT code, 22 runs (109 atoms): 224 to 2,449 s each on 16 vCPUs (AMD EPYC, AMD EPYC 9755, Intel Xeon).", "HSE06 single point in our DFT code (108 atoms): 14 s on one H100.", "HSE06 relaxation in our DFT code, 19 runs (109 atoms): 24 to 104 s each on one H100.", "r²SCAN+rVV10 search for a lower electronic state in our DFT code, 6 runs (109 atoms): 745 to 4,105 s each on 16 vCPUs (AMD EPYC, Intel Xeon).", "HSE06 search for a lower electronic state in our DFT code, 5 runs (109 atoms): 67 to 296 s each on one H100.", "screened hybrid single point in our DFT code (108 atoms): 43 s on one H200.", "screened hybrid single point with a search for a lower electronic state in our DFT code, 4 runs (109 atoms): 189 to 291 s each on one H100.", "rev-vdW-DF2 single point in our DFT code (108 atoms): 26 s on 16 vCPUs (AMD EPYC).", "rev-vdW-DF2 relaxation with a search for a lower electronic state in our DFT code, 4 runs (109 atoms): 242 to 777 s each on 16 vCPUs (AMD EPYC, Intel Xeon).", "r²SCAN+rVV10 spin–orbit single point in our DFT code (108 atoms): 17 s on one H100.", "r²SCAN+rVV10 spin–orbit single point with a search for a lower electronic state in our DFT code, 4 runs (109 atoms): 61 to 132 s each on one H100."]}